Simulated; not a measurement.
{"material": "amorphous SiO₂/largely crystalline HfO₂ with an oxide layer of 50% Ga and 50% Y", "family": "dipole layers between amorphous silica and largely crystalline hafnia", "design": {"dopant": "Ga", "codopant": "Y", "share": 50}, "added_cations_1e14_per_cm2": {"Ga": 3.63, "Y": 3.63}, "method": "Learned potentials made this structure. NEP89 quenched the two films, and PET-MAD relaxed them, and then, with every mass set to 25 u, melted the middle of the stack at 5000 K, held it at 3200 K for 4.5 ps, cooled it to 1400 K in 9 ps and then to 100 K, and relaxed it. r²SCAN at 500 eV (PAW, Γ point, dipole correction) then relaxed it for up to 12 steps, towards 0.12 eV/Å. Atoms tagged 0 stayed where the potentials put them, and those tagged 2 moved as one body. The undoped stacks' and crystalline oxides' values were calculated beforehand in the DFT code, with the same PAW files. A threshold shift is the vacuum step of a blank, which is the same stack with a layer of HfO₂, less this stack's.", "check_against_measurements": "This method missed its check: for six elements, differences between mean shifts were 0.32 V off, where 0.25 was allowed and predicting no change gives 0.44. That supports a large change's direction, and not its size. The other quantities are unchecked. No measured shift was compared for Ga. Measured with Y alone, in other stacks: −0.14 V for 0.1 nm of its oxide, and −0.22 V for 0.7 nm (Zheng et al., IEEE Transactions on Electron Devices, 2022).", "limits": "There is no silicon channel, gate metal or fixed charge, and the layer was put at the interface by hand. The potentials have no explicit long-range electrostatics. PET-MAD's energies favour large dipoles more than r²SCAN's do, so it probably exaggerates differences between layers. The slab's free faces can set its gap. The melt's height is fixed by an assumed volume for each oxide, which the added thickness mostly repeats.", "note": "This is one small glass. Its step scatters from glass to glass by 0.6 to 1.2 V, depending on the layer, so only the mean of many is a prediction. A state's shares are as the DFT code divides it among the atoms, and another division would give other shares.", "zero_of_the_shifts": "The blank only adds HfO₂ to HfO₂, which should shift nothing, yet its vacuum step lies 0.26 ± 0.05 V from that of the stack with no layer, for an unknown cause. So the zero of these shifts is unsure by about that much, and those from the blank were mostly more negative than the measured ones. This layer's mean shift is negative from the blank and positive from the stack with no layer, so the calculation doesn't show which way it moves a threshold.", "threshold_shift_of_all_cells_V": {"mean": -0.249, "standard_error": 0.071, "cells": 126, "mean_from_the_stack_with_no_layer": 0.009}, "r2SCAN": {"vacuum_step_hafnia_less_silica_eV": -0.638, "slab_gap_eV": 4.298, "highest_filled_state_shares": {"O": 0.95, "Si": 0.0, "Hf": 0.04, "Ga": 0.01, "Y": 0.01}, "lowest_empty_state_shares": {"O": 0.4, "Si": 0.0, "Hf": 0.6, "Ga": 0.0, "Y": 0.0}, "threshold_shift_V": -1.191, "largest_force_left_eV_per_angstrom": 0.104, "dopants": {"Ga": {"effective_coordination_number": 3.97, "oxygen_bond_angstrom": 1.849, "share_of_its_oxygens_on_Si": 0.19, "share_of_its_oxygens_on_Hf": 0.69}, "Y": {"effective_coordination_number": 4.91, "oxygen_bond_angstrom": 2.254, "share_of_its_oxygens_on_Si": 0.59, "share_of_its_oxygens_on_Hf": 0.41}}, "Si_O_Si_bridges": 42, "oxygens_on_one_Si": 12, "O_O_bonds": 0}, "structure_from_the_learned_potentials": {"cell_angstrom": [10.5, 10.5, 29.0], "elements": "O O Si O O Si O O O O Si Si O Si O O Si Si Si O Si O O O Si Si O O O O Si Si O O O O Si O O O O O Si O Si Si O Si O O O O Si O O O O O O O O Si O Si Si Si O O Si O O O O O Hf O O O O O O Hf Hf Hf Hf O Hf Hf O O O O O O O Hf O Hf O O O O O O Hf O Hf Hf O O Hf O Hf O O O O O Hf Hf Hf O O Hf O O O Hf O O O Hf Hf O O Hf O O O O Hf Hf O O O O O Ga O Y Ga O O O O Y Y O Ga O Ga O O Y", "tags": "10011100110111100111001010010100011010000001010000110001011001111111010121122121211112211111222221211221122211222122111111112222111221221211222211111111111111111111", "positions_angstrom": [[2.583, 5.451, 11.948], [4.109, 6.675, 7.513], [1.584, 4.051, 8.036], [7.356, 7.589, 13.88], [7.596, 5.685, 10.972], [1.536, 5.696, 10.665], [2.352, 7.379, 5.76], [8.678, 5.124, 7.653], [4.091, 1.791, 10.306], [8.879, 3.693, 9.787], [1.629, 8.667, 6.48], [1.45, 9.5, 14.942], [2.459, 0.29, 15.175], [1.66, 8.734, 9.74], [6.742, 9.846, 12.549], [1.655, 8.47, 8.106], [7.398, 9.168, 8.569], [8.086, 0.713, 16.004], [7.864, 9.057, 13.458], [4.655, 2.195, 12.886], [3.836, 0.393, 6.338], [2.869, 3.189, 7.568], [4.698, 5.106, 13.374], [0.127, 3.354, 7.872], [4.02, 6.212, 12.369], [7.943, 5.652, 6.289], [7.91, 9.407, 5.469], [0.464, 9.304, 10.712], [6.96, 10.434, 7.649], [1.952, 7.207, 10.248], [5.672, 6.67, 7.933], [6.789, 10.482, 6.028], [5.194, 10.15, 5.788], [2.781, 9.89, 9.93], [10.0, 0.854, 12.375], [5.534, 3.272, 6.694], [10.497, 9.841, 12.217], [0.074, 8.82, 5.992], [6.182, 8.06, 8.628], [6.534, 6.389, 6.601], [7.602, 4.289, 5.417], [2.514, 9.981, 6.086], [3.943, 3.288, 6.338], [5.266, 10.02, 10.195], [9.007, 8.393, 6.195], [6.628, 10.378, 11.003], [3.984, 0.674, 7.943], [2.973, 6.073, 6.507], [8.116, 2.613, 7.32], [3.692, 1.853, 5.584], [2.389, 8.197, 15.333], [1.817, 4.497, 9.605], [9.042, 3.619, 8.168], [3.614, 4.779, 5.684], [7.008, 1.477, 5.384], [3.903, 7.644, 13.045], [8.846, 6.849, 5.642], [10.414, 5.641, 10.922], [0.189, 9.408, 15.929], [8.65, 8.45, 7.793], [5.913, 5.393, 8.901], [4.014, 0.347, 9.545], [8.896, 4.196, 12.48], [9.019, 4.784, 11.003], [5.21, 2.331, 11.377], [6.071, 5.298, 10.478], [1.139, 9.478, 13.343], [5.682, 3.843, 11.028], [7.038, 2.917, 6.154], [7.771, 9.705, 10.054], [1.665, 5.462, 7.258], [6.604, 1.486, 11.16], [0.418, 5.869, 23.61], [6.695, 5.646, 19.21], [2.426, 4.26, 19.564], [8.059, 7.61, 21.601], [5.338, 0.615, 21.796], [5.725, 3.905, 17.406], [8.103, 2.358, 23.556], [3.092, 4.879, 17.739], [0.413, 2.369, 23.615], [2.378, 6.474, 16.56], [2.25, 7.582, 19.582], [5.134, 2.159, 18.284], [2.992, 3.882, 14.056], [0.411, 9.372, 23.616], [6.811, 4.109, 23.183], [7.809, 7.489, 19.464], [6.686, 9.196, 20.033], [1.28, 9.332, 19.588], [0.998, 7.445, 17.775], [9.066, 5.844, 19.977], [8.059, 4.107, 21.598], [8.103, 9.355, 23.562], [5.338, 4.114, 21.793], [1.561, 7.62, 23.187], [0.088, 0.617, 21.799], [2.252, 0.691, 19.449], [2.809, 7.626, 21.6], [3.928, 2.453, 19.88], [8.661, 7.971, 17.692], [8.059, 0.606, 21.603], [5.338, 7.618, 21.795], [9.214, 2.268, 19.817], [4.973, 5.886, 18.069], [0.086, 7.619, 21.8], [4.223, 2.365, 22.082], [6.809, 7.61, 23.186], [1.41, 3.022, 13.469], [6.702, 2.384, 19.539], [1.559, 0.619, 23.19], [8.108, 5.854, 23.556], [9.474, 2.364, 22.084], [3.778, 9.492, 19.938], [5.662, 2.363, 23.61], [2.854, 9.371, 23.56], [3.364, 1.089, 17.77], [1.311, 2.562, 19.336], [7.984, 4.114, 19.524], [10.371, 9.121, 17.956], [10.154, 2.204, 17.816], [8.544, 0.377, 17.602], [5.897, 0.296, 18.311], [7.658, 0.442, 19.54], [2.81, 4.118, 21.597], [2.859, 5.87, 23.551], [2.856, 2.373, 23.559], [9.476, 5.864, 22.084], [0.752, 0.52, 17.958], [7.708, 3.542, 14.638], [1.352, 5.819, 19.879], [9.472, 9.366, 22.088], [6.808, 0.61, 23.187], [6.063, 7.729, 18.081], [5.666, 5.863, 23.607], [4.226, 5.866, 22.078], [7.126, 5.81, 15.87], [0.088, 4.114, 21.799], [1.015, 2.949, 16.627], [9.175, 9.393, 19.833], [1.564, 4.117, 23.185], [4.222, 9.367, 22.086], [5.661, 9.363, 23.614], [2.809, 0.624, 21.604], [3.557, 7.529, 18.104], [5.052, 6.373, 11.117], [3.721, 2.617, 15.46], [5.191, 9.166, 18.869], [2.083, 5.299, 15.028], [4.867, 0.863, 14.678], [7.313, 4.025, 16.34], [4.064, 5.744, 19.948], [5.293, 9.266, 15.281], [9.223, 8.889, 12.644], [8.64, 3.704, 17.626], [7.083, 5.305, 13.652], [7.067, 7.926, 16.114], [8.008, 9.875, 14.953], [2.305, 1.73, 16.342], [4.436, 6.53, 16.012], [4.174, 7.944, 14.804], [6.608, 1.378, 15.973], [9.364, 1.642, 15.69], [9.848, 2.57, 13.678]]}, "structure_after_r2SCAN": {"cell_angstrom": [10.5, 10.5, 29.0], "elements": "O O Si O O Si O O O O Si Si O Si O O Si Si Si O Si O O O Si Si O O O O Si Si O O O O Si O O O O O Si O Si Si O Si O O O O Si O O O O O O O O Si O Si Si Si O O Si O O O O O Hf O O O O O O Hf Hf Hf Hf O Hf Hf O O O O O O O Hf O Hf O O O O O O Hf O Hf Hf O O Hf O Hf O O O O O Hf Hf Hf O O Hf O O O Hf O O O Hf Hf O O Hf O O O O Hf Hf O O O O O Ga O Y Ga O O O O Y Y O Ga O Ga O O Y", "tags": "10011100110111100111001010010100011010000001010000110001011001111111010121122121211112211111222221211221122211222122111111112222111221221211222211111111111111111111", "positions_angstrom": [[2.462, 5.322, 11.904], [4.109, 6.675, 7.513], [1.584, 4.051, 8.036], [7.121, 7.181, 13.68], [7.566, 5.564, 11.0], [1.47, 5.672, 10.643], [2.352, 7.379, 5.76], [8.678, 5.124, 7.653], [4.062, 1.767, 10.263], [8.854, 3.635, 9.773], [1.629, 8.667, 6.48], [1.184, 8.978, 14.762], [2.211, -0.247, 14.949], [1.59, 8.695, 9.727], [6.487, 9.567, 12.498], [1.655, 8.47, 8.106], [7.398, 9.168, 8.569], [7.868, 0.235, 15.811], [7.623, 8.657, 13.297], [4.544, 2.04, 12.835], [3.836, 0.393, 6.338], [2.869, 3.189, 7.568], [4.549, 4.803, 13.284], [0.127, 3.354, 7.872], [3.915, 5.98, 12.352], [7.943, 5.652, 6.289], [7.91, 9.407, 5.469], [0.284, 9.175, 10.574], [6.96, 10.434, 7.649], [1.922, 7.179, 10.24], [5.672, 6.67, 7.933], [6.789, 10.482, 6.028], [5.194, 10.15, 5.788], [2.644, 9.922, 9.94], [9.789, 0.521, 12.388], [5.534, 3.272, 6.694], [10.245, 9.519, 12.105], [0.074, 8.82, 5.992], [6.182, 8.06, 8.628], [6.534, 6.389, 6.601], [7.602, 4.289, 5.417], [2.514, 9.981, 6.086], [3.943, 3.288, 6.338], [5.148, 9.945, 10.165], [9.007, 8.393, 6.195], [6.5, 10.238, 11.002], [3.984, 0.674, 7.943], [2.973, 6.073, 6.507], [8.116, 2.613, 7.32], [3.692, 1.853, 5.584], [2.103, 7.67, 15.176], [1.79, 4.482, 9.589], [9.042, 3.619, 8.168], [3.614, 4.779, 5.684], [7.008, 1.477, 5.384], [3.805, 7.415, 13.016], [8.846, 6.849, 5.642], [10.349, 5.618, 10.875], [-0.09, 8.884, 15.728], [8.65, 8.45, 7.793], [5.913, 5.393, 8.901], [3.922, 0.317, 9.533], [8.945, 4.023, 12.45], [9.009, 4.697, 11.01], [5.171, 2.231, 11.365], [6.051, 5.204, 10.469], [0.854, 8.954, 13.168], [5.746, 3.716, 11.024], [7.038, 2.917, 6.154], [7.704, 9.675, 10.069], [1.665, 5.462, 7.258], [6.534, 1.331, 11.237], [0.13, 5.286, 23.365], [6.413, 5.087, 18.998], [2.174, 3.684, 19.318], [7.77, 7.028, 21.357], [5.049, 0.032, 21.552], [5.493, 3.374, 17.169], [7.814, 1.776, 23.311], [2.839, 4.303, 17.493], [0.124, 1.787, 23.37], [2.098, 5.903, 16.354], [1.954, 6.987, 19.355], [4.863, 1.606, 18.022], [2.93, 3.412, 13.898], [0.122, 8.789, 23.372], [6.522, 3.527, 22.938], [7.519, 6.92, 19.244], [6.395, 8.636, 19.799], [1.002, 8.749, 19.367], [0.71, 6.868, 17.552], [8.777, 5.276, 19.739], [7.77, 3.525, 21.353], [7.814, 8.773, 23.317], [5.049, 3.532, 21.548], [1.272, 7.038, 22.943], [-0.201, 0.034, 21.554], [1.988, 0.102, 19.218], [2.52, 7.044, 21.356], [3.66, 1.882, 19.631], [8.396, 7.416, 17.487], [7.77, 0.024, 21.358], [5.049, 7.035, 21.55], [8.932, 1.705, 19.59], [4.711, 5.326, 17.842], [-0.203, 7.037, 21.556], [3.934, 1.783, 21.838], [6.52, 7.028, 22.941], [1.405, 2.528, 13.233], [6.419, 1.822, 19.28], [1.27, 0.037, 22.946], [7.819, 5.272, 23.312], [9.185, 1.782, 21.84], [3.506, 8.947, 19.689], [5.373, 1.78, 23.365], [2.565, 8.789, 23.316], [3.094, 0.506, 17.542], [1.042, 2.001, 19.086], [7.697, 3.549, 19.285], [10.102, 8.558, 17.752], [9.931, 1.667, 17.619], [8.278, -0.166, 17.385], [5.624, -0.255, 18.069], [7.372, -0.118, 19.31], [2.52, 3.535, 21.352], [2.57, 5.287, 23.307], [2.568, 1.79, 23.314], [9.187, 5.281, 21.839], [0.47, -0.042, 17.756], [7.56, 3.073, 14.414], [1.066, 5.216, 19.615], [9.183, 8.784, 21.843], [6.519, 0.027, 22.943], [5.79, 7.164, 17.857], [5.376, 5.281, 23.362], [3.937, 5.284, 21.834], [6.921, 5.307, 15.674], [-0.201, 3.532, 21.554], [0.772, 2.386, 16.348], [8.892, 8.828, 19.606], [1.275, 3.535, 22.941], [3.933, 8.784, 21.841], [5.372, 8.78, 23.369], [2.52, 0.041, 21.359], [3.277, 6.968, 17.9], [4.971, 6.192, 11.12], [3.56, 2.07, 15.319], [4.91, 8.614, 18.612], [1.842, 4.767, 14.808], [4.719, 0.375, 14.466], [7.086, 3.495, 16.117], [3.782, 5.169, 19.712], [5.072, 8.845, 15.276], [8.933, 8.562, 12.394], [8.407, 3.16, 17.403], [6.952, 4.873, 13.489], [6.849, 7.426, 15.932], [7.785, 9.399, 14.797], [2.09, 1.19, 16.108], [4.174, 6.009, 15.827], [3.929, 7.545, 14.808], [6.403, 0.939, 15.765], [9.151, 1.145, 15.51], [9.798, 2.265, 13.639]]}, "run_times": ["melt and quench of 2 cells with the learned potential PET-MAD, 64 runs (164 atoms): 1,965 to 5,488 s each on 4 vCPUs (AMD EPYC, Intel Xeon).", "r²SCAN relaxation, 127 runs (164 atoms): 103 to 983 s each on 16 vCPUs (AMD EPYC, Intel Xeon).", "HSE06 single point, 4 runs (164 atoms): 441 to 606 s each on 16 vCPUs (AMD EPYC)."]}